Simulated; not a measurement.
{"formula": "AgAsO3", "space_group": "C2/m", "property": "effective masses", "method": {"name": "r²SCAN without spin–orbit coupling or phonons, as the bare bands' conductivity masses, averaged over each edge's carriers at 300 K", "program": "The DFT code and BoltzTraP2 26.3.1"}, "notes": ["A carrier's mass is the harmonic mean over directions.", "The distance to the next band is the least at one k-point, among the states within 0.1 eV of the edge.", "The remaining notes are on the crystal's structure and ground state.", "r²SCAN puts Cu's and Ag's filled d levels too high, so such a compound's gap is typically 0.8 to 1.5 eV too narrow, and can close."], "caution": "Some of these results are doubtful; see the notes after them.", "structure": {"cell": {"a": 4.998, "b": 8.443, "c": 6.243, "beta": 112.3}, "sites": [["Ag", "4i", 0.2101, 0, 0.4165], ["As", "4g", 0, 0.3299, 0], ["O", "4i", 0.3041, 0, 0.8196], ["O", "8j", 0.2218, 0.3085, 0.8219]], "relaxed_in": "r²SCAN", "starting_structure": "a calculated one from the Open Quantum Materials Database"}, "values": {"electron_mass_mₑ": 0.3, "electron_masses_by_direction_mₑ": {"along b": 0.29, "along c": 0.29, "normal to the bc plane": 0.32}, "electron_density_of_states_mass_mₑ": 0.29, "effective_density_of_conduction_states_at_300_K_per_cm3": 4e+18, "conduction_bottom_at": "Γ", "distance_to_the_next_conduction_band_eV": 3.63, "hole_mass_mₑ": 1.2, "hole_masses_by_direction_mₑ": {"at 12° from [101]": 0.5, "along [10−1]": 2.8, "along b": 15}, "hole_density_of_states_mass_mₑ": 3.5, "effective_density_of_valence_states_at_300_K_per_cm3": 1.6e+20, "valence_top_at": "Γ", "distance_to_the_next_valence_band_eV": 0.21}, "ground_state": {"method": "r²SCAN", "program": "dft", "energy_above_hull_meV_per_atom": 7, "magnetic_order": "none"}, "notes_on_the_results": {"notes": ["The gap of these bands, 0.87 eV, is well under HSE06's with spin–orbit coupling, 1.96, so a light band's mass is probably too light.", "The remaining notes are on the crystal's structure and ground state.", "The crystal lies 7 meV per atom above another structure of this formula, one from the Materials Project in space group R-3."], "on_the_method": {"known_error": "These bands' gap is far from HSE06's, which our tests don't cover, and a light band's mass can then be off by a factor of two or more."}}, "run_times": {"this_property": ["r²SCAN single point with band energies, 5 runs (10 atoms, 192 k-points): from 6 s (bands at 138 k-points) to 11 s (bands at 289 k-points) on 16 vCPUs (AMD EPYC), summing to 42 s.", "r²SCAN single point with band energies (10 atoms, 192 k-points, bands at 1 k-point): 12 s on 4 vCPUs (AMD EPYC).", "BoltzTraP2, band interpolation and Boltzmann transport (10 atoms, 3 bands, 657 irreducible k-points): 12 s on 4 vCPUs (AMD EPYC).", "Together these used 13 vCPU-minutes."]}}